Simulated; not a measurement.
{"formula": "MgNiP2O7", "space_group": "P-1", "property": "lattice thermal conductivity", "of": {"temperature_K": 300}, "method": {"name": "the phonons' Boltzmann equation with three-phonon, four-phonon and isotope scattering but none by spins, and wave-like tunnelling between branches, on forces from r²SCAN+U", "program": "The DFT code, phono3py 4.13 and FourPhonon 1.3, with our own scripts for the force constants", "known_error": "In our test of r²SCAN near 300 K on 44 crystals that are bonded in three dimensions, it lay typically 13% above single crystals' measured values and 50% above polycrystals', and one in ten was off by a factor of 2. None of those was a metal or a magnet, or held hydrogen."}, "notes": ["The crystal is taken as perfectly ordered, and any mixing of its elements on one kind of site, as in a solid solution, would usually lower the conductivity, and greatly if their masses differ widely.", "The conductivity is a mean over directions, for the perfect lattice as it is at 0 K, whether or not that survives to this temperature.", "The force constants were fitted to the forces in 70 randomly displaced supercells, with Born charges found by perturbation theory with PBEsol+U, on the crystal as relaxed in that, with a U of 6.2 eV on Ni.", "The forces are those of the antiferromagnetic state that was calculated, at 0 K. Heat that the spins carry is left out, and so is their scattering of phonons. That scattering would lower the lattice's part, above all where the spins are disordered. In our test at 300 K, MnF₂, MnO and MnTe, and NiO and Fe₂O₃ with a U, came out at 0.7 to 1.4 times their measured conductivities, but Cr₂O₃ at 3.4 times.", "The strongest bonds set the cubic forces' share, which says little of a loosely held atom.", "The carriers' medians are weighted by the heat that each mode carries, and that of the free path needn't be the product of the other two. These medians follow whichever modes still carry the heat, so more scattering can raise them.", "Branches are counted from the lowest at each wavevector.", "The phonons' mesh has 245 wavevectors, and a listed mode's share of the heat is that of all its equivalent wavevectors together. The modes nearest Γ also stand for the longer waves that the mesh misses, so their shares, and those of the lowest frequencies, depend on the mesh.", "Tunnelling between branches is in the conductivity, and is left out of the shares of the heat and of the medians.", "An element's sites are numbered in the order in which the structure lists them.", "The heat capacity and the diffusivity too are the vibrations' alone.", "Wavevectors q are in the reciprocal axes of the conventional cell.", "The remaining notes are on the crystal's structure and ground state.", "In our tests on oxides of divalent Mn or Ni, the gap in r²SCAN with a U was mostly too narrow, by up to 1.8 eV.", "r²SCAN+U can choose the wrong magnetic order, or give one to a crystal that really has none."], "values": {"conductivity_W_per_m_K": 5.8, "conductivity_by_axis_W_per_m_K": {"a": 5.1, "b": 6.0, "c": 6.1}, "principal_conductivities_W_per_m_K": [4.8, 6.0, 6.8], "isotopically_pure_conductivity_W_per_m_K": 5.9, "conductivity_in_100_nm_grains_W_per_m_K": 4.1, "conductivity_by_axis_within_one_100_nm_grain_W_per_m_K": {"a": 3.6, "b": 4.4, "c": 4.3}, "frequency_below_which_heat_is_carried_in_100_nm_grains_cm-1": {"50%": 93, "90%": 247}, "percent_of_heat_by_the_lowest_three_branches_in_100_nm_grains": 58, "lattice_thermal_diffusivity_mm2_per_s": 2.4, "isochoric_heat_capacity_MJ_per_m3_K": 2.48, "heat_carriers": {"median_free_path_nm": 33, "median_speed_km_per_s": 3.7, "median_lifetime_ps": 7.4, "percent_of_heat_capacity_that_carries_half_the_heat": 0.72}, "frequency_below_which_heat_is_carried_cm-1": {"50%": 76, "90%": 212}, "percent_of_heat_by_frequency_cm-1": {"0 to 50": 25, "50 to 100": 42, "100 to 150": 16, "150 to 200": 6, "200 to 250": 5, "250 to 300": 2, "over 300": 5}, "percent_of_heat_by_branch": {"1": 30, "2": 26, "3": 13, "4": 7, "5": 3, "6": 3, "7 to 66": 17}, "modes_that_carry_the_most_heat": [{"branch": 1, "at": "q = (0, 1/7, 0)", "equivalent_wavevectors": 2, "frequency_cm-1": 30, "speed_km_per_s": 3.8, "lifetime_ps": 75, "percent_of_heat": 4.5}, {"branch": 1, "at": "q = (0, 0, 1/5)", "equivalent_wavevectors": 2, "frequency_cm-1": 34, "speed_km_per_s": 3.6, "lifetime_ps": 52, "percent_of_heat": 3.6}, {"branch": 2, "at": "q = (0, 1/7, 0)", "equivalent_wavevectors": 2, "frequency_cm-1": 38, "speed_km_per_s": 5.0, "lifetime_ps": 28, "percent_of_heat": 2.9}, {"branch": 3, "at": "q = (0, 0, 1/5)", "equivalent_wavevectors": 2, "frequency_cm-1": 68, "speed_km_per_s": 6.8, "lifetime_ps": 12, "percent_of_heat": 2.8}, {"branch": 1, "at": "q = (1/7, 0, 0)", "equivalent_wavevectors": 2, "frequency_cm-1": 36, "speed_km_per_s": 4.0, "lifetime_ps": 31, "percent_of_heat": 2.4}, {"branch": 1, "at": "q = (0, 1/7, 1/5)", "equivalent_wavevectors": 2, "frequency_cm-1": 47, "speed_km_per_s": 4.1, "lifetime_ps": 27, "percent_of_heat": 2.1}, {"branch": 2, "at": "q = (1/7, 0, 0)", "equivalent_wavevectors": 2, "frequency_cm-1": 42, "speed_km_per_s": 4.3, "lifetime_ps": 22, "percent_of_heat": 2.0}, {"branch": 3, "at": "q = (1/7, 0, 0)", "equivalent_wavevectors": 2, "frequency_cm-1": 66, "speed_km_per_s": 7.3, "lifetime_ps": 7.4, "percent_of_heat": 1.9}], "heat_capacity_weighted_anharmonic_linewidth_percent_of_frequency": 1.8, "cubic_forces_at_classical_thermal_displacements_percent_of_harmonic": 13, "four_phonon_percent_of_heat_carrying_phonons_scattering": 11, "tunnelling_percent_of_conductivity": 8}, "structure": {"cell": {"a": 5.445, "b": 6.357, "c": 7.289, "alpha": 82.38, "beta": 87.24, "gamma": 71.73}, "sites": [["Mg", "2i", 0.1711, 0.3433, 0.3471], ["Ni", "2i", 0.2419, 0.836, 0.7997], ["P", "2i", 0.2659, 0.8039, 0.3869], ["P", "2i", 0.3126, 0.3131, 0.9065], ["O", "2i", 0.1031, 0.649, 0.431], ["O", "2i", 0.1087, 0.0459, 0.3268], ["O", "2i", 0.1433, 0.5466, 0.8293], ["O", "2i", 0.2009, 0.1301, 0.8843], ["O", "2i", 0.3977, 0.31, 0.1039], ["O", "2i", 0.4236, 0.7215, 0.2087], ["O", "2i", 0.447, 0.7862, 0.5465]], "relaxed_in": "r²SCAN+U (U = 2.4 eV on Ni)", "starting_structure": "a calculated one from the Alexandria database"}, "ground_state": {"method": "r²SCAN+U", "program": "dft", "energy_above_hull_meV_per_atom": 4, "magnetic_order": "antiferromagnetic"}, "notes_on_the_results": {"notes": ["The direction of the lowest principal value lies 25° from a.", "The conductivity would be 13% higher without four-phonon scattering, and unchanged in the relaxation-time approximation.", "Our own correction for the longest sound waves, which phono3py's mesh samples poorly, gives 17% of the conductivity.", "The grains' walls are taken to scatter every phonon. The conductivity in grains includes 0.46 W/(m K) of tunnelling, which was calculated again with the walls' scattering added to the modes' widths. The values by axis within one grain include tunnelling.", "Tunnelling isn't calculated again for the mean values without four-phonon scattering and with one isotope of each element, but is held at 0.45 W/(m K).", "By the fitted force constants, the lowest optical mode at Γ is 79 cm⁻¹, with 49% of its kinetic energy on O (21% on O6) and 39% on Ni; and the lowest mode of the waves that double the cell, at q = (0, 0, 1/2), is 75 cm⁻¹, moving the atoms mostly along b, with 46% of its kinetic energy on O, 22% on P (16% on P1), 21% on Ni and 12% on Mg. A mode can be low because its atoms are heavy, so these shares needn't show which atom is held most loosely.", "A separate calculation of its harmonic spectrum, by frozen waves, found no imaginary mode at its own wavevectors."]}, "run_times": {"this_property": ["Drawing of randomly displaced supercells: 5 s on 4 vCPUs (AMD EPYC).", "r²SCAN+U single point, 74 runs (spin-polarised): from 13 s (132 atoms, 2 k-points) to 6.0 min (220 atoms, 4 k-points) on 16 vCPUs, summing to 1.7 h.", "PBEsol+U single point, 2 runs (44 atoms, spin-polarised): 19 s (20 k-points) and 67 s (84 k-points) on 16 vCPUs (Intel Xeon).", "PBEsol+U relaxation (44 atoms, 20 k-points, spin-polarised, 7 steps): 13 s on 16 vCPUs (AMD EPYC).", "PBEsol+U single point with band energies, 3 runs (44 atoms, 84 k-points, spin-polarised): from 21 s (bands at 15 k-points) to 93 s (bands at 68 k-points) on 16 vCPUs, summing to 2.4 min.", "PBEsol+U DFPT permittivity and Born charges with their ground state (44 atoms, 20 k-points, further k-points of its own for the field's response, spin-polarised): 4.4 min on 16 vCPUs (Intel Xeon).", "phono3py and FourPhonon, phonon Boltzmann transport with three-phonon scattering and randomly sampled four-phonon processes, after a fit of force constants to given forces (22 atoms, 245 three-phonon q-points): 16 min on 16 vCPUs (Intel Xeon).", "Together these used 34 vCPU-hours."]}}